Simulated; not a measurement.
{"formula": "Zr2Al4C5", "space_group": "R-3m", "property": "vacancy", "of": {"defect": "Al vacancy", "site": ["Al", "6c", 0, 0, 0.0891], "charge": 0}, "method": {"name": "r²SCAN supercell, relaxed in a fixed cell", "program": "dft", "known_error": "In 25 pure metals the vacancy's energy was 0.3 eV from the measured one on average and up to 1.1 eV off; no alloy or metallic compound was checked, and of magnetic compounds only two oxides, whose O vacancies were 0.3 and 0.9 eV too high."}, "notes": ["It is in a supercell of 99 atoms that repeats every 10.0 Å.", "In the compound the chemical potential of Al is at most its element's, and wherever it is lower, the vacancy costs less by as much.", "An element's sites are numbered in the order in which the structure lists them.", "The remaining notes are on the crystal's structure and ground state.", "A measured crystal that otherwise matches it is reported with a distortion to a lower symmetry, which the calculated one lacks."], "values": {"formation_energy_with_its_atom_put_in_its_element_eV": 3.2, "the_same_with_no_atom_moved_eV": 6.73, "element_as": "fcc Al (space group Fm-3m)", "change_of_net_moment_muB": 0.0}, "structure": {"cell": {"a": 3.343, "c": 41.014}, "sites": [["Zr", "6c", 0, 0, 0.3665], ["Al", "6c", 0, 0, 0.0891], ["Al", "6c", 0, 0, 0.1891], ["C", "3a", 0, 0, 0], ["C", "6c", 0, 0, 0.1363], ["C", "6c", 0, 0, 0.2662]], "relaxed_in": "r²SCAN", "starting_structure": "a measured one from the Crystallography Open Database"}, "ground_state": {"method": "r²SCAN", "program": "dft", "energy_above_hull_meV_per_atom": 29, "magnetic_order": "none"}, "notes_on_the_results": {"notes": ["Of the sites that DFT relaxed, the cheapest is Al1.", "Relaxing moves the nearest atoms: 4 C by between 1.21 Å inwards and 0.18 Å outwards. That counts only the distance from the site, and the whole move is up to 2.74 Å. The distances that shorten by 0.4 Å or more, to under 3.6 Å, are 2 C–C from 3.39 to 1.34 Å, 1 Al–C from 4.60 to 2.35 Å, 1 C–Zr from 4.10 to 3.17 Å, 1 Al–C from 3.16 to 2.59 Å, 1 Al–C from 3.96 to 2.73 Å, 1 Al–C from 5.18 to 2.76 Å and 5 more, which may include new bonds.", "The final run's finer k-points lowered the vacancy's energy by 0.09 eV, which is included. A learned potential (PET-OMat) gave DFT its first guess. It also pushed the atoms around this vacancy to look for other minima, and the lowest that it reached in that way led DFT to the form that counts. Such a search can miss a still lower one. Also relaxed: Al1 from the undistorted crystal, 2.53 eV higher (its largest move is C's 0.14 Å). That comparison is only on the relaxation's coarser k-points. A further site was relaxed only with that potential, which can't rule out Al2.", "The remaining notes are on the crystal's structure and ground state.", "The crystal's relaxation began in space group R3m with 11 atoms in the primitive cell, and ended within 0.03 Å of the higher symmetry of space group R-3m."]}, "run_times": {"this_property": ["The learned potential PET-OMat, relaxations of a supercell with a vacancy (98 atoms, 2 defect positions): 59 s on 16 vCPUs (Intel Xeon).", "r²SCAN relaxation in a fixed cell, 4 runs (18 k-points): from 76 s (98 atoms, 7 steps) to 3.0 min (99 atoms, 6 steps) on 16 vCPUs, summing to 8.2 min.", "r²SCAN single point, 7 runs: from 40 s (11 atoms, 1,296 k-points) to 4.8 min (98 atoms, 144 k-points) on 16 vCPUs (AMD EPYC), summing to 12 min.", "r²SCAN single point (11 atoms, 162 k-points): 10 s on 4 vCPUs (AMD EPYC).", "Together these used 5.6 vCPU-hours.", "Its runs, timed or not, include those on the perfect crystal, but not any shared ones behind its element's energy."]}}